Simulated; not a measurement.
{"film": "amorphous In–Ge oxide (In:Ge = 5:1)", "defect": "an oxygen vacancy", "series": "Oxygen vacancies in amorphous In–Ge oxide (In:Ge = 5:1), from site to site", "method": "Plane-wave PAW DFT in our DFT code, at the one k-point (¼, ¼, ¼) and at the film's own fixed lattice. r²SCAN found the structures, with the middle of a smooth cutoff at 330 eV in the searches and then at 540 eV. HSE06, DD-PBE0 and HISS are single points at those structures, at 510 eV. DD-PBE0 has 1/ε∞ = 0.26 of exact exchange, by the film's calculated ε∞, and HISS is a double range-separated hybrid. An even number of electrons was relaxed without spin, and then tested for a lower magnetic state in r²SCAN, but in the hybrids only at saddles with a narrow gap. \"HSE06, relaxed\" is no single point, but has each structure converged again in HSE06. At each charge DFT relaxed starting structures about the site, and for a full shell that stayed there a learned potential proposed more. The lowest form at the site was taken, which needn't be the lowest in the cell. Where hops were searched, it then settled, step by step, into any lower minimum that it reaches with its electrons kept, either over less than 0.2 eV or, if that minimum is no hop away, by a way no higher than its lowest hop. Values are for the settled form unless they say otherwise. A vacancy lies at that O site of the perfect film which is left over when all O are matched to those by the least movement, so it can move while trapped electrons stay on some of the same metals. An ionised one often settles at another site, and its main level then includes that move. Annealing, which wasn't done, would let an ionised one find lower sites and the glass close up further about it, and so raise its levels. Where no other start held two electrons, some moved metals or an O by 1 to 3 Å to make room for them, and how fast such a form arises is unknown. A formation energy has the Fermi level at the conduction edge, counts O from ½O₂ and H from ½H₂ at rest, and has Kumagai and Oba's correction for a charge's images. A level (q/q′) is the Fermi level at which those charges tie. Levels are counted from the same method's conduction edge in the perfect cell, with its atoms at rest, so a negative one is in the gap and a positive one in the band. That edge is at Γ, from a 2×2×2 mesh. Electrons that spread over more than a quarter of the atoms are the band's, and give no value. Atoms' shares and charges, lengths and harmonic wavenumbers are r²SCAN's. A free energy adds the ideal gas and three modes for each atom that comes or goes, and no other change in the film's vibrations or edges. To see whether the glass itself had relaxed, each full shell's form was undone, with any missing O put back in the best of up to 25 holes. A form one hop away wasn't, and may include such a gain. It's the end of one of the lowest few hops, and others may end lower. A metal counts as bonded to O and to H within 2.65 and 2.45 Å for In and 2.35 and 2.1 Å for Ge. A bond to O is broken or made if it passes that by 0.15 Å on both sides. Coordinates are in Å from the O, the vacant site, the H or the middle of two H.", "film's_making": "The film is modelled by 6 cubic and periodic cells of 155 atoms, with no surface and no hydrogen of their own. They're fully oxidised (In at +3, Ge at +4), so no cation dopes them, and they have no carriers. A learned potential cooled each from a melt, at 30 K/ps from 1,900 to 700 K, at no pressure. Its cations began mixed at random, and cells so small can't show whether they would separate. 1 more of this film's cells was dropped for beginning to crystallise. r²SCAN relaxed the cells to zero pressure, though a cube keeps a shear stress, mostly of 1 to 2 GPa, and aged them: it put a vacancy (neutral, and +2) or a proton at each O, or a hydride beside each metal atom, relaxed, undid that and relaxed again, and kept forms that were over 0.04 eV lower with no O–O or metal–metal bond. A wider search can still find lower ones. A sputtered or ALD film isn't made so, and its structure may differ.", "known_errors": "A random sample of defects was repeated, across some tens of amorphous oxides of In or Sn with various other cations. At the same structures, 34 r²SCAN levels differed in VASP by 0.03 eV, and 70 formation energies by 0.05 (root mean squares; 2 and 4% of the gap). From each method's conduction edge, 136 levels lay on average 0.53 eV higher in r²SCAN than in the RPA with G₀W₀'s edge, and 0.38 higher in HSE06 (20 and 14% of G₀W₀'s gap). DD-PBE0's and HISS's differed from the RPA's by 2 and 4% of it (root mean squares), though their gaps are 19 and 23% wider. None of those was a one-electron level, or that of a hydroxyl's own search. The following tests are of the same methods in amorphous In–Ga–Zn oxides, and not in this film. At 34 sites r²SCAN's search was repeated with twice the effort and another seed. Of their 60 forms, 49 kept their energy within 0.05 eV. Seven came out lower, by up to 0.4 eV (about 30% of r²SCAN's gap), and four higher, by up to 0.75. Forms in five compositions were relaxed again in cells eight times as large, in r²SCAN at the lower cutoff and with no new search. Some bare vacancies then gave their electrons to the band, and fell by 0.4 to 1.5 eV (30% of r²SCAN's gap or more), so the small cell can hold forms that a film wouldn't. They were all three neutral ones whose filled level lay within 0.3 eV of the conduction edge, three of 13 from there to 0.7, and seven of nine at +1 within 0.6, but none of 13 deeper forms. With electrons kept at the defect, 39 levels moved by 0.05 eV (root mean square; 4% of that gap), and 81 formation energies by 0.06, but 20 others, in which more than five atoms move over 0.5 Å, by 0.18 (15%). Where the ionised vacancy barely stays at its site, how far it settles depends on the search. ", "lab_check": "Nothing that this method gives for defects in this film has been checked against measurements. Against six measured amorphous oxides with Sn or Mg, HSE06's gaps were on average 31% too narrow, and HISS's and DD-PBE0's 12 and 15% off (root mean squares). What follows is of the same method in oxides of In, Ga and Zn alone. We found no measured thermodynamic level or formation energy of this defect in an amorphous film, so those and their trends with composition are unchecked. In crystalline ZnO, each method makes the vacancy deep, with no stable +1 charge, as is observed. Its filled level's depth there was 32% (1.0 eV) less than its absorption peak's energy in HSE06, which misses our bar of 0.8 eV, and 9 to 11% less in DD-PBE0 and HISS. With no bar set, 53 neutral vacancies' filled levels in amorphous InGaZnO₄ were compared with the mean optical depths of states in two sorts of transistor, which were put down to vacancies only by comparison with DFT. On average HSE06's were 17 and 31% too shallow, DD-PBE0's 36 and 13% too deep, and HISS's within 15%. HSE06's gap of amorphous InGaZnO₄ is 21% under measured ones, and DD-PBE0's and HISS's are 8 to 9% over.", "cell": {"atoms": "In50 Ge10 O95", "side_Å": 12.7, "film's_density_g/cm³": 6.45}, "site": "cell 6, site 135 (InGe), an O that was chosen at random, apart from its cell's others, but its defect then led to a lower form of the cell, in which it needn't be a typical one", "that_O_in_the_perfect_film": {"its_metals_(and_how_many_O_each_has)": "Ge at 1.74 Å (4 O), In at 2.12 Å (6 O)", "electron's_potential_energy_over_the_mean_at_O_eV": 0.57}, "cell's_gap_eV": {"r²SCAN": 1.08, "HSE06": 2.06, "DD-PBE0": 2.84, "HISS": 3.0, "HSE06, relaxed": 2.07}, "calculated_static_permittivity_in_the_correction": 15.0, "notes": ["Adding this defect and undoing it lowered the cell by 1.08 eV in r²SCAN, so the search began again from the lower cell, in which the chosen O may have moved, and all values are counted from that.", "At charge +1, in relaxed HSE06, the electrons lie in the conduction band, so there is no value.", "At charge +1, in r²SCAN, the highest filled level lies over the conduction edge or within 0.6 eV of it, so in a larger cell the band may take its electrons.", "At charge +1, the program warns of gap_may_close in relaxed HSE06.", "At charge +1, relaxing in HSE06 led to another structure, with a move of 2.0 Å, so that has no value."], "note_on_the_runs": "A run of rough relaxations has up to four, with the time of all and the steps of the longest.", "run_times": ["rough r²SCAN relaxations of a search, in our DFT code, 150 runs (154 to 155 atoms): 74 to 2,598 s each on 4 vCPUs (AMD EPYC, AMD EPYC 9755, Intel Xeon).", "relaxations with a learned potential, and not DFT, 8 runs (154 atoms): 4 to 13 s each on one shared H100.", "r²SCAN relaxation and single point, in our DFT code, 9 runs (154 to 155 atoms): 138 to 477 s each on 8 vCPUs (AMD EPYC, AMD EPYC 9755, Intel Xeon).", "single points in HSE06, DD-PBE0, HISS, with the search for lower states, in our DFT code, 4 runs (154 to 155 atoms): 39 to 138 s each on one H100.", "HSE06 relaxation and single point, in our DFT code, 4 runs (154 to 155 atoms): 21 to 61 s each on one H100.", "the molecule O₂ in each method, in our DFT code (2 atoms): 46 s on one H200.", "r²SCAN force constants by finite differences, in our DFT code (155 atoms): 160 s on 8 vCPUs (AMD EPYC).", "single points in r²SCAN, HSE06, DD-PBE0, HISS, with the search for lower states, in our DFT code (155 atoms): 113 s on one H100.", "single points in HSE06, with the search for lower states, in our DFT code (155 atoms): 35 s on one H100."]}